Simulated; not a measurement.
{"formula": "CuZr5S10", "space_group": "P1", "property": "relaxed structure and formation energy", "method": {"name": "r²SCAN", "program": "dft", "known_error": "On compounds other than oxides and halides in our tests, it missed measured formation enthalpies by 0.06 eV per atom and volumes by 1.6% on average. Its competing phases and elements may have used any of our builds. Put on one zero, their energies agreed within 0.13 meV per atom in nine of ten, but about one magnetic run in fifty ended in another state."}, "notes": ["A learned potential took the relaxation's first steps, and DFT finished it. No distortion of lower symmetry was looked for, except any that an order of spins or orbitals brings, so the crystal may be unstable against one.", "The hull is built from a list of measured and predicted phases of these elements, in the same method. Most of those were relaxed by a learned potential and then loosely by DFT, which in a few left the potential's cell as it was.", "In our tests the cohesive energies of 22 transition metals missed by 0.4 eV per atom on average, and a compound carries its elements' errors in proportion.", "The states at the Fermi level are averaged over about 0.1 eV.", "A label such as Zr1 counts that element's sites, in the structure's order.", "The formation energy is relative to fcc Cu, ω-Zr (lower in r²SCAN than its usual form) and orthorhombic S₈.", "Our list of phases has no other structure of this formula, so none was compared."], "structure": {"cell": {"a": 6.357, "b": 7.1, "c": 8.797, "alpha": 105.62, "beta": 111.2, "gamma": 89.96}, "sites": [["Cu", "1a", 0, 0, 0], ["Zr", "1a", 0.0089, 0.9739, 0.3548], ["Zr", "1a", 0.2163, 0.3706, 0.7507], ["Zr", "1a", 0.4091, 0.7695, 0.1545], ["Zr", "1a", 0.6098, 0.1697, 0.5513], ["Zr", "1a", 0.8071, 0.5745, 0.9537], ["S", "1a", 0.0944, 0.7169, 0.8518], ["S", "1a", 0.1249, 0.6298, 0.2474], ["S", "1a", 0.2967, 0.1239, 0.2556], ["S", "1a", 0.3247, 0.0283, 0.6489], ["S", "1a", 0.498, 0.5156, 0.6574], ["S", "1a", 0.5254, 0.4288, 0.0488], ["S", "1a", 0.6885, 0.9224, 0.0536], ["S", "1a", 0.725, 0.8273, 0.4481], ["S", "1a", 0.896, 0.3156, 0.4583], ["S", "1a", 0.9257, 0.2253, 0.8503]], "relaxed_in": "r²SCAN", "before_relaxation": {"source": "a guess, made by putting other elements into another crystal's structure, and relaxing or resizing it with learned potentials", "space_group": "P1", "cell": {"a": 6.409, "b": 7.104, "c": 8.777, "alpha": 104.59, "beta": 111.19, "gamma": 90.57}, "sites": [["Cu", "1a", 0, 0, 0], ["Zr", "1a", 0.0073, 0.9748, 0.3582], ["Zr", "1a", 0.2173, 0.3723, 0.7521], ["Zr", "1a", 0.4065, 0.7692, 0.1565], ["Zr", "1a", 0.6082, 0.1712, 0.5521], ["Zr", "1a", 0.8071, 0.5751, 0.9586], ["S", "1a", 0.094, 0.7153, 0.8551], ["S", "1a", 0.1223, 0.6331, 0.252], ["S", "1a", 0.2962, 0.1201, 0.2572], ["S", "1a", 0.3228, 0.032, 0.6517], ["S", "1a", 0.5011, 0.515, 0.6597], ["S", "1a", 0.5219, 0.4315, 0.052], ["S", "1a", 0.6904, 0.9189, 0.0567], ["S", "1a", 0.721, 0.8309, 0.4508], ["S", "1a", 0.8971, 0.3156, 0.4603], ["S", "1a", 0.9232, 0.2297, 0.8514]]}}, "values": {"formation_energy_eV_per_atom": -1.668, "energy_above_hull_meV_per_atom": 20, "cohesive_energy_eV_per_atom": 5.54, "band_gap_eV": 0.0, "states_at_fermi_level_per_eV_per_atom": 0.37, "unenhanced_sommerfeld_coefficient_mJ_per_K2_per_mol_of_atoms": 0.87, "density_g_per_cm3": 3.94, "volume_Å3_per_atom": 22.15, "magnetic_order": "none", "dimensions_of_bonding": 3, "is_polar": true, "nearest_neighbours_Å": {"Cu–S": 2.28, "Zr–S": 2.53}, "neighbours": {"Cu": "4 S (1 at 2.28 and 3 at 2.29 Å) and 3 Zr (1 at 3.13, 1 at 3.15 and 1 at 3.16 Å) [CuS₄ tetrahedron]", "Zr1, Zr3 and Zr5": "6 S at 2.53 to 2.63 Å and 1 Cu at 3.13 to 3.16 Å [ZrS₆ octahedron]", "Zr2 and Zr4": "6 S at 2.54 to 2.63 Å [ZrS₆ octahedron]", "S1, S3, S7 and S10": "1 Cu at 2.28 to 2.29 Å and 3 Zr at 2.58 to 2.63 Å", "S2, S4, S5, S6, S8 and S9": "3 Zr at 2.53 to 2.58 Å"}, "shortest_distances_of_other_pairs_Å": {"Zr–Zr": 3.63}, "lowest_mixture_of_other_formulas": [{"formula": "CuZr4S8", "space_group": "F-43m", "share_of_atoms": 0.812, "formation_energy_eV_per_atom": -1.664, "structure_is_from": "the Materials Project"}, {"formula": "ZrS2", "space_group": "P-3m1", "share_of_atoms": 0.188, "formation_energy_eV_per_atom": -1.793, "structure_is_from": "the Materials Project"}], "energy_above_that_mixture_meV_per_atom": 20}, "notes_on_the_results": {"notes": ["Through its 4 S, Cu shares edges with 3 Zr, and corners with 6 Zr. Through its 6 S, Zr1 shares edges with 1 Cu and 6 Zr. Through their 6 S, Zr2 and Zr4 each share edges with 6 Zr, and corners with 2 Cu. Through their 6 S, Zr3 and Zr5 each share edges with 1 Cu and 6 Zr, and a corner with 1 Cu.", "The relaxed crystal is itself among the listed phases, one built by analogy with a form of CuTi₅S₁₀.", "No lower state came from starting with parallel spins.", "Its Fermi level lies about 0.3 eV above a gap of about 1.1 eV, with 1 electron between them for every 16 atoms."]}, "run_times": {"relaxation_and_ground_state": ["The learned potential PET-MAD, first guess at the structure, which DFT may not use (16 atoms): 14 s on 4 vCPUs (AMD EPYC).", "r²SCAN single point, 5 runs (16 atoms): from 8 s (96 k-points, light settings) to 82 s (630 k-points) on 16 vCPUs (AMD EPYC), summing to 2.5 min.", "r²SCAN relaxation (16 atoms, 120 k-points, 5 steps): 34 s on 16 vCPUs (AMD EPYC).", "r²SCAN single point with band energies (16 atoms, 128 k-points, bands at 364 k-points): 53 s on 16 vCPUs (AMD EPYC).", "Together these used 63 vCPU-minutes."]}}